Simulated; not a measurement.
{"formula": "RbLi2Br3", "space_group": "Immm", "property": "band gap", "method": {"name": "HSE06, without phonons or spin–orbit coupling, but for the values that name the coupling", "program": "dft"}, "structure": {"cell": {"a": 4.346, "b": 5.566, "c": 13.336}, "sites": [["Rb", "2a", 0, 0, 0], ["Li", "4i", 0, 0, 0.3092], ["Br", "2c", 0.5, 0.5, 0], ["Br", "4j", 0.5, 0, 0.2057]], "relaxed_in": "r²SCAN+rVV10", "starting_structure": "a calculated one, made by putting other elements into a structure from the Materials Project or the Crystallography Open Database and relaxing it with the learned potential PET-OMat"}, "values": {"band_gap_eV": 5.51, "gap_type": "direct", "valence_top_at": "Γ", "conduction_bottom_at": "Γ", "least_direct_gap_eV": 5.51, "band_gap_with_spin_orbit_eV": 5.44}, "ground_state": {"method": "r²SCAN+rVV10", "program": "dft", "energy_above_hull_meV_per_atom": 6, "band_gap_eV": 4.95, "magnetic_order": "none"}, "notes_on_the_results": {"notes": ["The gap with spin–orbit coupling is HSE06's, less the 0.07 eV that the coupling takes from the gap in r²SCAN on this structure."], "on_the_method": {"known_error": "In our tests on ten ionic halides to which it gave 4 to 6 eV, HSE06 was 1.1 to 2.6 eV narrower than the measured band gap."}}, "run_times": {"this_property": ["HSE06 single point with band energies (6 atoms, 48 k-points, bands at 4 k-points): 8 s on 16 vCPUs (Intel Xeon).", "r²SCAN single point, 2 runs (6 atoms): 6 s (64 k-points) and 8 s (240 k-points) on 4 vCPUs (Intel Xeon).", "r²SCAN single point with band energies, 2 runs (6 atoms, 64 k-points): 6 s (bands at 4 k-points) and 11 s (bands at 78 k-points) on 4 vCPUs (Intel Xeon).", "r²SCAN+SOC single point with band energies (6 atoms, 64 k-points, with a search for the band edges over many further k-points): 7 s on 16 vCPUs (Intel Xeon).", "Together these used 6.1 vCPU-minutes.", "Of these, the runs added for a study of the band edges with spin–orbit coupling (methods run: r²SCAN, r²SCAN+SOC) used 3.9 vCPU-minutes.", "A calculation may also rest on runs that weren't added for it."]}}